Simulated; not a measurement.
{"formula": "BaSrZn2O2Te2", "space_group": "P3m1", "property": "Seebeck coefficient against doping and temperature", "of": {"carriers": "electrons"}, "method": {"name": "Boltzmann equation at a constant relaxation time, on HSE06's bands with spin–orbit coupling, as our own script fitted them to its levels and r²SCAN's", "program": "The DFT code and BoltzTraP2 26.3.1", "known_error": "In our only tests with gaps over 1 eV in r²SCAN, on three oxides and TiCoSb, whose gaps reach 2.2 eV, it fell short of all 14 measured coefficients, typically by a third. Our checks add no k-points between the lines that a note describes, so a value can occasionally be off by several times what they show, above all where many bands cross near an edge, as in a supercell."}, "notes": ["Each mass is that of one parabolic band with as many electrons and the same conductivity or Seebeck coefficient.", "The values without an axis are for grains of all orientations side by side.", "While one sign of carrier conducts, the coefficient depends on how the relaxation time changes with energy, and not on its length. The second set of values has scattering in proportion to the density of states, which in doped crystals missed measurements by more, nearly always falling short, and sometimes had the wrong sign.", "Doping only moves the Fermi level in the static crystal's bands, which is crude at 10²¹ per cm³. Phonon drag and polarons are left out, and whether the crystal can be so doped or so heated isn't calculated.", "The remaining notes are on the crystal's structure and ground state.", "The gap in r²SCAN is typically 20 to 30% too narrow, by our tests.", "With spin–orbit coupling a gap in r²SCAN is usually too narrow, so it needn't be nearer the real one than the gap without."], "caution": "Some of these results are doubtful; see the notes after them.", "values": {"net_doping_per_cm3": [1e+18, 1e+19, 1e+20, 1e+21], "seebeck_coefficient_microvolt_per_K": {"300 K": [-299, -125, -61, null], "600 K": [-403, -219, -136, null], "900 K": [-513, -326, -204, -110]}, "seebeck_coefficient_with_scattering_by_density_of_states_microvolt_per_K": {"300 K": [-253, -86, 19, null], "600 K": [-336, -149, -5, null], "900 K": [-395, -203, -43, -16]}, "seebeck_coefficient_by_axis_microvolt_per_K": {"a": {"300 K": [-300, -126, -67, null], "600 K": [-408, -225, -147, null], "900 K": [-525, -339, -216, -113]}, "c": {"300 K": [-296, -122, -30, null], "600 K": [-386, -198, -72, null], "900 K": [-456, -265, -119, -58]}}, "conductivity_over_relaxation_time_1e18_per_ohm_m_s": {"300 K": [0.13, 1.2, 10, null], "600 K": [0.12, 1.2, 9.6, null], "900 K": [0.1, 1.0, 8.9, 69]}, "conductivity_over_relaxation_time_by_axis_1e18_per_ohm_m_s": {"a": {"300 K": [0.15, 1.5, 12, null], "600 K": [0.14, 1.4, 12, null], "900 K": [0.13, 1.3, 12, 98]}, "c": {"300 K": [0.083, 0.79, 4.9, null], "600 K": [0.073, 0.69, 4.2, null], "900 K": [0.055, 0.52, 3.4, 11]}}, "fermi_level_above_the_conduction_band_bottom_eV": {"300 K": [-0.02, 0.07, 0.29, null], "600 K": [-0.11, 0.03, 0.25, null], "900 K": [-0.23, -0.04, 0.19, 0.49]}, "conductivity_mass_in_electron_masses": {"300 K": [0.22, 0.23, 0.28, null], "600 K": [0.24, 0.24, 0.29, null], "900 K": [0.27, 0.28, 0.32, 0.41]}, "seebeck_mass_in_electron_masses": {"300 K": [0.22, 0.22, 0.45, null], "600 K": [0.25, 0.26, 0.57, null], "900 K": [0.39, 0.42, 0.71, 1.3]}, "highest_power_factor_over_relaxation_time_1e10_W_per_m_K2_s": {"300 K": 16, "600 K": 49, "900 K": 84}, "doping_at_that_power_factor_per_cm3": {"300 K": 4e+20, "600 K": 7e+20, "900 K": 8e+20}, "seebeck_coefficient_at_that_power_factor_microvolt_per_K": {"300 K": -66, "600 K": -95, "900 K": -120}, "with_a_coefficient_of_at_least_100_microvolt_per_K": {"highest_power_factor_over_relaxation_time_1e10_W_per_m_K2_s": {"300 K": 1.9, "600 K": 48}, "doping_at_that_power_factor_per_cm3": {"300 K": 9e+18, "600 K": 6e+20}, "seebeck_coefficient_at_that_power_factor_microvolt_per_K": {"300 K": -135, "600 K": -102}}, "gap_of_these_bands_eV": 2.68}, "structure": {"cell": {"a": 4.253, "c": 12.599}, "sites": [["Ba", "1a", 0, 0, 0], ["Sr", "1b", "1/3", "2/3", 0.5003], ["Zn", "1c", "2/3", "1/3", 0.3066], ["Zn", "1c", "2/3", "1/3", 0.7916], ["O", "1c", "2/3", "1/3", 0.4566], ["O", "1c", "2/3", "1/3", 0.942], ["Te", "1a", 0, 0, 0.7074], ["Te", "1b", "1/3", "2/3", 0.222]], "relaxed_in": "r²SCAN", "starting_structure": "a calculated one from the Open Quantum Materials Database"}, "ground_state": {"method": "r²SCAN", "program": "dft", "energy_above_hull_meV_per_atom": 29, "magnetic_order": "none"}, "notes_on_the_results": {"notes": ["The bands are r²SCAN's, corrected by a fit to HSE06's own levels at 37 k-points. Near the edges the fit misses a point that is left out of it by about 2 meV, on average.", "The bands have a gap of 2.68 eV, against a gap of 2.29 eV in r²SCAN with spin–orbit coupling.", "The sums count the calculated bands' states within 1.2 eV of the band edges, with BoltzTraP2's limit on the Fermi function's argument (fd._FD_XMAX) set to 60. For the second set, our script finds the mean squared velocity at each energy in bins of 0.005 meV, on up to eight randomly shifted k-meshes.", "BoltzTraP2 interpolated the bands from 875 k-points that symmetry leaves distinct, and misses further points near the edges by about 1 meV. The crystal's lattice planes lie up to 12.6 Å apart, so each k-point near a band edge was put on a line of 16 across the zone, at right angles to those planes. As a check, the sums were repeated with lines of half as many, and with a Fourier series that is smoother from one line to the next, each time with other random shifts. That changes the given tables of Seebeck coefficients and conductivities by 3% or less, with a coefficient's size taken as at least 86 μV/K and at most 500.", "A null Seebeck coefficient at one doping is where the Fermi level would lie over 0.5 eV beyond the gap, which wasn't calculated.", "The highest power factor is sought among the dopings of 10¹⁷ to 10²¹ per cm³ that give the coefficient the carriers' own sign, and leave the Fermi level within 0.5 eV of the gap. At 300 and 600 K its coefficient is under 100 μV/K in size, so the carriers' own conduction of heat would leave a poor thermoelectric."]}, "run_times": {"this_property": ["r²SCAN+SOC single point with band energies, 3 runs (8 atoms, 54 k-points): from 15 s (bands at 71 k-points) to 34 s (bands at 60 k-points) on 16 vCPUs, summing to 70 s.", "r²SCAN+SOC single point with band energies, 2 runs (8 atoms, 54 k-points): 34 s (bands at 7 k-points) and 45 s (bands at 12 k-points) on 4 vCPUs (Intel Xeon).", "Gaussian-process model of a hybrid's correction to the bands, 3 runs: 1 to 2 s each on 4 vCPUs (AMD EPYC), summing to 4 s.", "HSE06+SOC single point with band energies, 2 runs (8 atoms, 36 k-points, light settings): 3.8 min (bands at 12 k-points) and 6.2 min (bands at 18 k-points) on 16 vCPUs (Intel Xeon).", "r²SCAN+SOC single point with band energies, 5 runs (8 atoms, 54 k-points): from 1.9 min (bands at 150 k-points) to 4.2 min (bands at 149 k-points) on 16 vCPUs (Intel Xeon), summing to 15 min.", "BoltzTraP2, band interpolation and Boltzmann transport, 3 runs (8 atoms, 14 bands): from 46 s (451 irreducible k-points) to 62 s (875 irreducible k-points) on 4 vCPUs (AMD EPYC), summing to 2.6 min.", "Together these used 7.2 vCPU-hours."]}}